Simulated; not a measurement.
{"formula": "Sr3GeBr2", "space_group": "Immm", "property": "spin–orbit splittings at the band edges", "method": {"name": "r²SCAN with spin–orbit coupling", "program": "dft", "known_error": "In our tests on 11 semiconductors with no atom heavier than tellurium, r²SCAN's split-off energies were typically 5% under the measured ones (in Carrier and Wei, arXiv:cond-mat/0403409), while its gaps are usually too narrow, and its spin splittings have had only one test against measurement (Sakano et al., arXiv:1205.3005)."}, "notes": ["The bands, and so the gap, were made self-consistent with spin–orbit coupling, with no atom moved.", "The crystal has an inversion, which with time reversal keeps every level twofold, so no band's spins are split.", "Coordinates of k are in the reciprocal axes of the conventional cell."], "caution": "The crystal's structure or ground state is in some doubt; see the notes after the results.", "values": {"r²SCAN_gap_without_the_coupling_eV": 0.2, "r²SCAN_gap_with_the_coupling_eV": 0.2, "valence_top_at": "Γ", "conduction_bottom_at": "zone-boundary point k = (0, 0, 1)", "valence_spin_splitting_meV": 0, "valence_spin_splitting_coefficient_α_eV_Å": 0, "conduction_spin_splitting_meV": 0, "conduction_spin_splitting_coefficient_α_eV_Å": 0}, "structure": {"cell": {"a": 4.597, "b": 6.265, "c": 13.865}, "sites": [["Sr", "2a", 0, 0, 0], ["Sr", "4i", 0, 0, 0.3549], ["Ge", "2d", 0.5, 0, 0.5], ["Br", "4j", 0.5, 0, 0.1774]], "relaxed_in": "r²SCAN+rVV10", "starting_structure": "a calculated one, made by putting other elements into a structure from the Materials Project or the Crystallography Open Database and relaxing it with the learned potential PET-OMat"}, "ground_state": {"method": "r²SCAN+rVV10", "program": "dft", "energy_above_hull_meV_per_atom": 0, "magnetic_order": "none"}, "notes_on_the_results": {"notes": ["Without the coupling, neither edge is a threefold level that lies clear of the other bands, so no split-off energy is given.", "The remaining notes are on the crystal's structure and ground state.", "In r²SCAN+rVV10, a gap as narrow as this crystal's is often half the real one, or less."]}, "run_times": {"this_property": ["r²SCAN single point, 2 runs (6 atoms): 3 s (48 k-points) and 7 s (200 k-points) on 4 vCPUs (AMD EPYC).", "r²SCAN single point with band energies, 2 runs (6 atoms, 135 k-points): 8 s (bands at 9 k-points) and 12 s (bands at 110 k-points) on 4 vCPUs (AMD EPYC).", "r²SCAN+SOC single point with band energies (6 atoms, 72 k-points, with a search for the band edges over many further k-points): 5 s on 16 vCPUs (AMD EPYC).", "Together these used 3.3 vCPU-minutes."]}}